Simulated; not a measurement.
{"formula": "Sr3Ga2P4", "space_group": "C2/c", "property": "point defect", "of": {"defect": "O on P's site", "site": ["P", "8f", 0.1581, 0.0817, 0.5757]}, "method": {"name": "r²SCAN supercell at one k-point, searched from several starting structures in PBEsol, corrected for its size, and set against HSE06's band edges", "program": "VASP 6.6.1, with our DFT code for the band edges and the permittivity, and pydefect 0.10.1 for the correction", "known_error": "Twenty donors' levels were 0.15 eV from measured ones on average, but the seven deeper than 0.1 eV were 0.4 off and the worst 1.4; formation energies were 0.5 eV off for Schottky and Frenkel pairs, nearly all in halides, and a like calculation of neutral oxygen vacancies was 0.8 eV off."}, "notes": ["O₂ is taken as no richer than at 1000 K and 1 bar, and all else is at 0 K.", "Only the nearest neighbours are listed, so longer bonds may be left out.", "The remaining notes are on the crystal's structure and ground state.", "The gap in r²SCAN is typically 20 to 30% too narrow, by our tests."], "caution": "Some of these results are doubtful; see the notes after them.", "values": {"host_band_gap_eV": 1.77, "stable_charges": null, "transition_levels": [{"charges": "+1/0", "above_valence_band_eV": null, "below_conduction_band_eV": null}, {"charges": "0/-1", "above_valence_band_eV": null, "below_conduction_band_eV": null}], "formation_energy_with_fermi_level_at_valence_band_top_eV": {"+1": 0.6, "0": null, "-1": 2.82}, "formation_energy_with_fermi_level_in_mid_gap_eV": null, "growth_for_these_energies": {"favours_the_defect": "most", "chemical_potentials_from_elements_at_0_K_eV": {"O": -4.37, "P": -1.0}, "in_equilibrium_with": ["solid Sr₃GaP₃", "solid SrGa₄ from the Materials Project", "solid SrGaPO (structure by analogy)"]}, "unpaired_electrons": {"+1": 0, "0": 1, "-1": 0}}, "structure": {"cell": {"a": 13.201, "b": 10.219, "c": 6.661, "beta": 90.41}, "sites": [["Sr", "4e", 0, 0.1003, 0.25], ["Sr", "8f", 0.1235, 0.3712, 0.5393], ["Ga", "8f", 0.2037, 0.1205, 0.9174], ["P", "8f", 0.1194, 0.3231, 0.0224], ["P", "8f", 0.1581, 0.0817, 0.5757]], "relaxed_in": "r²SCAN", "starting_structure": "a calculated one from the Materials Project"}, "ground_state": {"method": "r²SCAN", "program": "our DFT code", "energy_above_hull_meV_per_atom": 0, "magnetic_order": "none"}, "notes_on_the_results": {"notes": ["Charges from +1 to −1 were calculated, in a supercell of 54 atoms whose images lie 10.2 Å apart. There, at one mean-value k-point, away from Γ, VASP relaxed 13 defect structures with PBEsol, and then, with r²SCAN, the best at each charge that the defect held. A relaxation stops, often at its first step in the second functional, once it is predicted to gain under 4 meV more in the first or 8 meV in the second, and that gain is counted. One that runs out of steps may have up to 50 meV left. The size correction (after Kumagai and Oba) uses a static permittivity of 14.8 to 18.5 by axis. Of two sites it is on the one that is lowest at a charge of +1, by 0.34 eV in PBEsol. Its other charges were started only there, and on another site its levels may differ.", "Aligned by the mean electrostatic potential, HSE06's valence-band top lies 0.24 eV below r²SCAN's, and its conduction-band bottom 0.11 eV above r²SCAN's, whose gap is 1.42 eV with the supercell's settings. Unless it is said below, a deep level stays put while those edges move, so its depth changes by that edge's shift.", "The charges' crossing (+1/−1) lies 1.11 eV above the valence-band top.", "At a charge of +1, it has 1 Ga at 1.97 Å and 3 Sr at 2.52 to 2.68 Å, where P had 2 Ga at 2.39 Å and 4 Sr at 3.00 to 3.03 Å (of which 1 Sr is now 3.23 Å away and 1 Ga is now 3.52 Å away), and lies 0.5 Å off the site. At a charge of −1, it has 1 Ga at 1.91 Å and 3 Sr at 2.44 to 2.51 Å, where P had 2 Ga at 2.39 Å and 4 Sr at 3.00 to 3.03 Å (of which 1 Sr is now 3.76 Å away and 1 Ga is now 3.16 Å away), and lies 0.9 Å off the site, and one Sr atom has moved 0.8 Å towards the defect's site. At a charge of 0 the defect has the localised electron. 35% of its orbital is on one Ga, with 29% in all on three P and 6% on one O nearby. The Ga's 3 bonds to P, of 2.27 to 2.29 Å, lengthen by between 0.08 and 0.13 Å. The Ga moves 0.43 Å relative to those neighbours.", "The following capture's numbers are only for information, and aren't settled, since the energy of one of its two charges isn't. At a charge of 0 the defect can capture a hole from the valence-band top, which frees 0.96 eV. The atoms then move, by 4.6 amu^½ Å in mass-weighted distance, and give 0.65 eV to phonons, so the emission peaks at 0.31 eV. Of that relaxation, 0.12 eV is the correction for the cell's size, mostly for the ions' polarisation beyond it. The motion and its forces are only those within the cell. By the forces that set off that motion, the phonons' mean energy is 26 meV, and so the Huang–Rhys factor is 25. That makes the band 0.31 eV wide at half its height in the cold, and 0.45 eV at 300 K. The two states' parabolas cross 0.04 eV up, which is the classical barrier to capture without light. Any error in HSE06's gap passes into these energies.", "At a charge of 0 the electron is loosely trapped. In our tests such ones came out up to 1.1 eV deeper than in HSE06, so that charge's energy and levels aren't settled. That charge may be the lowest in mid-gap, so the energy there isn't settled.", "These numbers aren't settled, and are only for information. The charges that came out stable are +1, 0 and −1. With the Fermi level at the valence-band top, the formation energy came out at 1.56 eV at a charge of 0. A localised carrier's energy is from an orbital of the distorted cell without it, and moves with its band edge from r²SCAN to HSE06. Counted from the valence-band top, the runs put the level (+1/0) at 0.95 eV and the level (0/−1) at 1.26 eV. In mid-gap the formation energy came out at 1.49 eV.", "The remaining notes are on the crystal's structure and ground state.", "Learned potentials relaxed some other structures of this formula and put them higher, and DFT didn't calculate them, so one may still be lower."]}, "run_times": {"this_property": ["Our DFT code, r²SCAN single point (18 atoms, 24 k-points): 11 s on 4 vCPUs (AMD EPYC).", "Our DFT code, HSE06 single point with band energies (18 atoms, 36 k-points, bands at 4 k-points): 2.8 min on 32 vCPUs (AMD EPYC).", "Our DFT code, r²SCAN single point with band energies (18 atoms, 50 k-points, bands at 4 k-points): 15 s on 4 vCPUs (AMD EPYC).", "Our DFT code, r²SCAN DFPT Γ-point phonons, permittivity and Born charges with their ground state (18 atoms, 32 k-points, further k-points of its own for the field's response): 2.4 min on 16 vCPUs (AMD EPYC).", "pydefect, finite-size charge corrections, 21 runs: 2 to 4 s each on 4 vCPUs (AMD EPYC), summing to 68 s.", "Its runs, timed or not, include those on the perfect crystal, and any on an element, but not those behind its hull of competing phases."]}}